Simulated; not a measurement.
{"material": "amorphous SiO₂/largely crystalline HfO₂ with an oxide layer of 50% Be and 50% In", "family": "dipole layers between amorphous silica and largely crystalline hafnia", "design": {"dopant": "Be", "codopant": "In", "share": 50}, "added_cations_1e14_per_cm2": {"Be": 3.63, "In": 3.63}, "method": "Learned potentials made this structure. NEP89 quenched the two films, and PET-MAD relaxed them, and then, with every mass set to 25 u, melted the middle of the stack at 5000 K, held it at 3200 K for 4.5 ps, cooled it to 1400 K in 9 ps and then to 100 K, and relaxed it. r²SCAN at 500 eV (PAW, Γ point, dipole correction) then relaxed it for up to 12 steps, towards 0.12 eV/Å. Atoms tagged 0 stayed where the potentials put them, and those tagged 2 moved as one body. The undoped stacks' and crystalline oxides' values were calculated beforehand in the DFT code, with the same PAW files. A threshold shift is the vacuum step of a blank, which is the same stack with a layer of HfO₂, less this stack's.", "check_against_measurements": "This method missed its check: for six elements, differences between mean shifts were 0.32 V off, where 0.25 was allowed and predicting no change gives 0.44. That supports a large change's direction, and not its size. The other quantities are unchecked. No measured shift was compared for Be. No measured shift was compared for In.", "limits": "There is no silicon channel, gate metal or fixed charge, and the layer was put at the interface by hand. The potentials have no explicit long-range electrostatics. PET-MAD's energies favour large dipoles more than r²SCAN's do, so it probably exaggerates differences between layers. The slab's free faces can set its gap. The melt's height is fixed by an assumed volume for each oxide, which the added thickness mostly repeats.", "note": "This is one small glass. Its step scatters from glass to glass by 0.6 to 1.2 V, depending on the layer, so only the mean of many is a prediction. A state's shares are as the DFT code divides it among the atoms, and another division would give other shares.", "zero_of_the_shifts": "The blank only adds HfO₂ to HfO₂, which should shift nothing, yet its vacuum step lies 0.26 ± 0.05 V from that of the stack with no layer, for an unknown cause. So the zero of these shifts is unsure by about that much, and those from the blank were mostly more negative than the measured ones. This layer's mean shift is negative from the blank and positive from the stack with no layer, so the calculation doesn't show which way it moves a threshold.", "threshold_shift_of_all_cells_V": {"mean": -0.078, "standard_error": 0.077, "cells": 125, "mean_from_the_stack_with_no_layer": 0.182}, "r2SCAN": {"vacuum_step_hafnia_less_silica_eV": -2.079, "slab_gap_eV": 3.284, "highest_filled_state_shares": {"O": 0.94, "Si": 0.0, "Hf": 0.02, "Be": 0.02, "In": 0.02}, "lowest_empty_state_shares": {"O": 0.56, "Si": 0.01, "Hf": 0.12, "Be": 0.01, "In": 0.3}, "threshold_shift_V": 0.288, "largest_force_left_eV_per_angstrom": 1.309, "dopants": {"Be": {"effective_coordination_number": 3.19, "oxygen_bond_angstrom": 1.586, "share_of_its_oxygens_on_Si": 0.18, "share_of_its_oxygens_on_Hf": 0.91}, "In": {"effective_coordination_number": 4.91, "oxygen_bond_angstrom": 2.156, "share_of_its_oxygens_on_Si": 0.31, "share_of_its_oxygens_on_Hf": 0.75}}, "Si_O_Si_bridges": 44, "oxygens_on_one_Si": 8, "O_O_bonds": 0}, "structure_from_the_learned_potentials": {"cell_angstrom": [10.5, 10.5, 28.0], "elements": "O O Si O Si O Si O O O O Si O Si O O Si O O O O O O Si O O O O Si O O O Si Si Si O O Si O O Si O Si O O Si Si O O Si O Si Si O Si Si O O O O O O O O O O O Si O O Si Si Hf O O Hf O Hf Hf O O O O O O Hf O Hf O O O O O Hf Hf O Hf Hf O O Hf Hf O O Hf Hf Hf O O Hf O Hf O O O O O O Hf Hf O O O Hf O Hf O O O O O O O O O O O O Hf O O O Hf Hf O O Be O Be Be O O O In O Be O O In O In In", "tags": "111000110001001010101111110011110111101001001100010100001011100110110101222222112212222211212222122111211211212111222212121211211121111121121121111111111111111111", "positions_angstrom": [[7.459, 2.671, 10.402], [3.334, 6.234, 9.476], [10.452, 5.566, 11.815], [10.055, 2.446, 8.976], [4.059, 4.326, 6.026], [10.076, 6.903, 7.817], [2.605, 7.057, 10.664], [8.454, 1.082, 12.361], [9.13, 8.247, 5.939], [6.52, 6.773, 7.781], [8.006, 0.011, 5.871], [4.676, 9.239, 10.729], [5.602, 4.932, 5.96], [1.937, 6.441, 5.718], [1.247, 7.506, 9.757], [5.473, 0.71, 6.608], [5.66, 5.61, 11.816], [7.048, 4.171, 8.012], [6.894, 6.662, 11.905], [9.766, 10.467, 7.724], [9.046, 0.184, 10.048], [5.653, 8.137, 10.007], [4.692, 10.367, 9.555], [4.075, 1.332, 9.304], [5.218, 2.481, 9.07], [9.55, 6.921, 11.857], [3.003, 5.303, 5.18], [2.064, 6.485, 7.343], [9.048, 10.286, 11.573], [5.649, 4.868, 13.302], [1.288, 4.396, 8.813], [4.126, 6.235, 11.885], [3.913, 1.186, 6.452], [8.115, 7.515, 11.325], [6.426, 3.525, 9.438], [5.097, 9.835, 12.176], [1.549, 6.271, 11.802], [9.46, 9.825, 6.234], [5.927, 4.722, 10.456], [7.665, 1.368, 8.065], [1.809, 9.397, 5.975], [8.115, 7.592, 9.704], [6.841, 5.403, 6.957], [6.835, 9.361, 7.984], [8.072, 9.032, 11.883], [0.318, 3.564, 9.799], [6.793, 7.977, 8.839], [0.389, 10.054, 5.45], [3.007, 0.001, 5.743], [5.174, 0.564, 13.285], [3.948, 2.685, 5.734], [2.871, 4.792, 8.927], [1.074, 7.456, 8.178], [0.328, 6.162, 5.413], [9.141, 1.09, 8.74], [9.542, 6.713, 6.291], [6.41, 6.419, 16.935], [3.537, 4.511, 7.506], [2.886, 3.329, 12.833], [7.846, 3.525, 12.871], [9.93, 4.697, 10.574], [3.166, 1.264, 7.898], [1.465, 8.93, 7.538], [3.306, 3.92, 10.234], [3.234, 8.516, 10.979], [2.218, 7.992, 5.213], [10.487, 10.044, 12.254], [7.384, 2.283, 12.002], [8.254, 5.712, 6.178], [3.264, 1.494, 10.718], [6.946, 0.243, 7.114], [2.664, 2.884, 11.295], [9.982, 8.91, 22.383], [2.979, 2.413, 20.814], [8.228, 4.817, 22.81], [8.231, 1.003, 21.294], [9.977, 2.415, 20.811], [4.73, 1.003, 21.298], [6.682, 2.671, 18.352], [1.239, 6.901, 19.08], [2.979, 7.66, 20.798], [1.23, 10.055, 22.815], [10.031, 8.54, 14.522], [8.234, 10.059, 22.816], [9.981, 5.133, 20.995], [6.481, 8.912, 22.387], [6.479, 10.387, 21.005], [1.232, 6.248, 21.278], [4.748, 3.606, 18.48], [8.008, 6.073, 14.53], [4.727, 10.058, 22.82], [3.025, 1.604, 16.942], [9.986, 7.661, 20.795], [2.981, 3.666, 22.396], [6.48, 3.669, 22.391], [8.228, 2.373, 22.767], [2.956, 2.686, 18.725], [9.979, 3.667, 22.393], [9.982, 10.387, 20.999], [8.71, 0.768, 15.131], [7.352, 4.266, 14.636], [10.368, 0.351, 14.076], [4.732, 2.371, 22.771], [7.507, 8.993, 15.857], [6.548, 7.457, 18.606], [1.23, 1.002, 21.293], [1.162, 0.195, 17.312], [3.14, 6.17, 17.28], [1.23, 7.612, 22.753], [8.653, 7.515, 15.614], [1.231, 4.811, 22.811], [9.837, 7.717, 18.705], [1.421, 0.281, 15.313], [2.746, 9.448, 17.692], [6.48, 5.134, 20.99], [8.233, 7.618, 22.749], [6.476, 2.414, 20.811], [2.982, 5.131, 20.997], [3.171, 7.63, 18.644], [8.231, 6.252, 21.276], [8.274, 6.48, 19.198], [4.732, 4.815, 22.811], [4.774, 6.495, 19.233], [2.98, 8.909, 22.386], [10.006, 6.628, 16.915], [4.587, 0.081, 17.479], [1.226, 2.368, 22.768], [6.543, 0.741, 17.49], [10.419, 9.295, 17.677], [5.9, 1.774, 12.416], [6.482, 7.664, 20.797], [7.98, 8.965, 18.596], [8.341, 3.708, 18.51], [1.284, 1.278, 19.126], [1.265, 3.848, 18.41], [8.306, 1.199, 19.147], [4.734, 7.618, 22.749], [3.842, 3.895, 15.352], [10.0, 2.732, 18.751], [2.98, 10.386, 21.002], [5.047, 8.844, 18.259], [4.449, 1.098, 19.127], [4.731, 6.25, 21.276], [2.506, 2.326, 14.801], [1.072, 2.833, 11.022], [2.386, 6.556, 14.724], [0.011, 3.701, 14.397], [9.114, 3.469, 15.238], [7.359, 10.375, 15.239], [7.722, 10.468, 18.344], [1.212, 3.902, 15.439], [6.533, 3.502, 16.432], [3.735, 1.034, 13.868], [0.845, 7.254, 13.717], [0.013, 5.009, 13.314], [9.208, 2.072, 15.851], [10.157, 1.731, 17.046], [6.026, 0.21, 14.598], [1.282, 5.421, 16.784], [0.564, 2.194, 13.862], [3.53, 5.18, 13.685], [4.895, 4.986, 16.858]]}, "structure_after_r2SCAN": {"cell_angstrom": [10.5, 10.5, 28.0], "elements": "O O Si O Si O Si O O O O Si O Si O O Si O O O O O O Si O O O O Si O O O Si Si Si O O Si O O Si O Si O O Si Si O O Si O Si Si O Si Si O O O O O O O O O O O Si O O Si Si Hf O O Hf O Hf Hf O O O O O O Hf O Hf O O O O O Hf Hf O Hf Hf O O Hf Hf O O Hf Hf Hf O O Hf O Hf O O O O O O Hf Hf O O O Hf O Hf O O O O O O O O O O O O Hf O O O Hf Hf O O Be O Be Be O O O In O Be O O In O In In", "tags": "111000110001001010101111110011110111101001001100010100001011100110110101222222112212222211212222122111211211212111222212121211211121111121121121111111111111111111", "positions_angstrom": [[7.488, 2.639, 10.376], [3.336, 6.305, 9.459], [10.594, 5.608, 11.676], [10.055, 2.446, 8.976], [4.059, 4.326, 6.026], [10.076, 6.903, 7.817], [2.551, 7.112, 10.624], [8.464, 1.063, 12.338], [9.13, 8.247, 5.939], [6.52, 6.773, 7.781], [8.006, 0.011, 5.871], [4.697, 9.235, 10.747], [5.602, 4.932, 5.96], [1.937, 6.441, 5.718], [1.209, 7.569, 9.755], [5.473, 0.71, 6.608], [5.787, 5.593, 11.863], [7.048, 4.171, 8.012], [7.068, 6.587, 11.896], [9.766, 10.467, 7.724], [8.997, 0.173, 10.02], [5.686, 8.143, 10.034], [4.687, 10.38, 9.588], [4.077, 1.342, 9.298], [5.231, 2.479, 9.067], [9.69, 6.975, 11.815], [3.003, 5.303, 5.18], [2.064, 6.485, 7.343], [9.055, 10.276, 11.535], [5.797, 4.934, 13.397], [1.307, 4.41, 8.76], [4.298, 6.257, 11.922], [3.913, 1.186, 6.452], [8.218, 7.508, 11.286], [6.444, 3.513, 9.439], [5.162, 9.851, 12.187], [1.669, 6.155, 11.686], [9.46, 9.825, 6.234], [5.985, 4.682, 10.504], [7.665, 1.368, 8.065], [1.809, 9.397, 5.975], [8.143, 7.593, 9.67], [6.841, 5.403, 6.957], [6.835, 9.361, 7.984], [8.101, 9.012, 11.858], [0.315, 3.606, 9.743], [6.793, 7.977, 8.839], [0.389, 10.054, 5.45], [3.007, 0.001, 5.743], [5.102, 0.653, 13.199], [3.948, 2.685, 5.734], [2.876, 4.854, 8.907], [1.074, 7.456, 8.178], [0.328, 6.162, 5.413], [9.141, 1.09, 8.74], [9.542, 6.713, 6.291], [6.783, 6.572, 16.623], [3.537, 4.511, 7.506], [2.922, 3.442, 12.772], [7.941, 3.557, 12.796], [9.942, 4.781, 10.458], [3.166, 1.264, 7.898], [1.465, 8.93, 7.538], [3.344, 3.985, 10.195], [3.258, 8.514, 11.005], [2.218, 7.992, 5.213], [10.514, 10.048, 12.151], [7.437, 2.294, 11.979], [8.254, 5.712, 6.178], [3.24, 1.556, 10.682], [6.946, 0.243, 7.114], [2.677, 2.964, 11.241], [10.376, 8.949, 22.053], [3.372, 2.451, 20.484], [8.621, 4.855, 22.48], [8.624, 1.041, 20.965], [10.37, 2.454, 20.481], [5.123, 1.041, 20.968], [6.944, 2.676, 18.129], [1.661, 6.834, 18.74], [3.372, 7.699, 20.468], [1.624, 10.093, 22.485], [9.862, 8.73, 14.568], [8.627, 10.098, 22.486], [10.374, 5.172, 20.665], [6.874, 8.95, 22.057], [6.872, 10.426, 20.676], [1.625, 6.287, 20.948], [5.086, 3.757, 18.296], [8.455, 6.273, 14.429], [5.12, 10.097, 22.49], [3.293, 1.624, 16.644], [10.379, 7.7, 20.465], [3.374, 3.705, 22.066], [6.873, 3.708, 22.061], [8.621, 2.412, 22.437], [3.35, 2.752, 18.39], [10.372, 3.706, 22.063], [10.375, 10.426, 20.669], [8.74, 0.863, 15.068], [7.598, 4.472, 14.498], [10.386, 0.243, 13.99], [5.125, 2.41, 22.441], [7.126, 9.189, 15.368], [6.863, 7.544, 18.377], [1.624, 1.04, 20.963], [1.529, 0.236, 17.102], [3.593, 6.434, 16.897], [1.623, 7.651, 22.424], [8.363, 7.838, 15.663], [1.624, 4.849, 22.481], [10.309, 7.635, 18.32], [1.54, 0.254, 15.104], [3.163, 9.505, 17.264], [6.874, 5.173, 20.66], [8.626, 7.657, 22.419], [6.869, 2.452, 20.481], [3.375, 5.17, 20.667], [3.566, 7.763, 18.312], [8.624, 6.29, 20.946], [8.634, 6.569, 18.884], [5.125, 4.854, 22.482], [5.144, 6.542, 18.901], [3.373, 8.948, 22.056], [10.344, 6.802, 16.473], [4.927, 0.112, 16.961], [1.619, 2.406, 22.438], [6.96, 0.762, 17.102], [10.917, 9.402, 17.846], [5.954, 1.821, 12.431], [6.876, 7.703, 20.467], [8.384, 8.89, 17.749], [8.654, 3.677, 18.285], [1.674, 1.386, 18.845], [1.651, 3.932, 18.096], [8.632, 1.123, 18.831], [5.127, 7.656, 22.419], [3.801, 4.111, 15.364], [10.39, 2.826, 18.432], [3.373, 10.424, 20.672], [5.419, 8.944, 17.994], [4.95, 1.241, 18.698], [5.124, 6.289, 20.946], [2.473, 2.335, 14.589], [1.08, 2.939, 10.995], [2.138, 6.573, 14.603], [0.095, 3.67, 14.224], [9.268, 3.527, 15.144], [7.312, 10.666, 15.246], [8.129, 10.48, 17.895], [1.27, 3.906, 15.261], [6.756, 3.625, 16.241], [3.606, 1.074, 13.526], [0.201, 6.92, 14.087], [0.019, 4.927, 13.138], [9.428, 2.116, 15.664], [10.472, 1.738, 16.797], [5.747, 0.512, 14.712], [1.762, 5.496, 16.437], [0.569, 2.164, 13.752], [3.504, 5.33, 13.624], [5.191, 5.078, 16.621]]}, "run_times": ["melt and quench of 2 cells with the learned potential PET-MAD, 64 runs (162 atoms): 2,107 to 5,176 s each on 4 vCPUs (AMD EPYC, Intel Xeon).", "r²SCAN relaxation, 128 runs (162 atoms): 114 to 849 s each on 16 vCPUs (AMD EPYC, Intel Xeon).", "HSE06 single point, 4 runs (162 atoms): 663 to 802 s each on 16 vCPUs (Intel Xeon)."]}